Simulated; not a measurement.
{"formula": "Mo2O5", "space_group": "Pmmn", "property": "band gap", "method": {"name": "HSE06, without phonons or spin–orbit coupling", "program": "dft", "known_error": "In our one test on a magnet of a 4d or 5d metal HSE06's gap was about 2 eV wider than the measured one, and in 44 magnetic insulators of 3d metals it missed by 0.7 eV on average."}, "notes": ["HSE06's band edges were sought on its k-mesh, at points where the ground state's bands lie at or near their edges, and where its own levels pointed to a narrower gap. So a place that symmetry doesn't fix is usually taken from those bands, and is only rough.", "An atomic sphere holds only a third to three quarters of a 4d or 5d ion's spin.", "Coordinates of k are in the reciprocal axes of the conventional cell.", "The remaining notes are on the crystal's structure and ground state.", "r²SCAN+U+rVV10 can choose the wrong magnetic order, or give one to a crystal that really has none.", "A U can give moments to a compound with one d electron that really has none, as it does the metal SrVO₃, and VO₂, whose ions really pair."], "caution": "Some of these results are doubtful; see the notes after them.", "values": {"band_gap_eV": 1.58, "gap_type": "indirect", "valence_top_at": "zone-boundary point k = (0, 0, 0.5)", "conduction_bottom_at": "near k = (0.22, 0.49, 0)", "least_direct_gap_eV": 1.78, "least_direct_gap_at": "near k = (0.22, 0.49, 0)", "sizes_of_the_largest_moments_within_atomic_spheres_μB": {"Mo": 0.36}}, "structure": {"origin_choice": 2, "cell": {"a": 3.867, "b": 12.201, "c": 4.031}, "sites": [["Mo", "4e", 0.25, 0.0984, 0.1066], ["O", "2a", 0.25, 0.25, 1.018], ["O", "4e", 0.25, 0.0972, 0.5287], ["O", "4e", 0.25, 0.5677, 0.9937]], "relaxed_in": "r²SCAN+U+rVV10 (U = 2.7 eV on Mo)", "starting_structure": "a calculated one from the Materials Project"}, "ground_state": {"method": "r²SCAN+U+rVV10", "program": "dft", "energy_above_hull_meV_per_atom": 63, "band_gap_eV": 1.24, "magnetic_order": "antiferromagnetic"}, "notes_on_the_results": {"notes": ["HSE06 can hold up moments and open a false gap in a compound of a 4d or 5d metal that is really a metal, as many ruthenates and molybdates are.", "The remaining notes are on the crystal's structure and ground state.", "The crystal's strongest bonds, judged by their lengths, formed layers before its relaxation, and now form a three-dimensional network.", "A U works against bonds between atoms of Mo or W, and favours moments in their place. In this crystal, atoms of Mo or W have moments, and their polyhedra share edges or faces. Not all such neighbours really bond. But if these do, their moments, their couplings and the gap may be false, and a form with shorter bonds may be more stable. An oxide may also seem much more stable than it is: of 36 with such moments, the U lowered the energy above the hull in 28, and by over 100 meV per atom in 11.", "The gap in r²SCAN+U+rVV10 may be too narrow, but a U on Mo or W can also open a gap in a crystal that is really a metal."]}, "run_times": {"this_property": ["HSE06 single point with band energies, 2 runs (14 atoms, 36 k-points, bands at 6 k-points, spin-polarised): 32 to 35 s each on 16 vCPUs (AMD EPYC).", "PBEsol+U single point, 2 runs (14 atoms, 12 k-points, spin-polarised): 4 to 7 s each on 4 vCPUs (AMD EPYC).", "PBEsol+U search for the lowest filling of the orbitals (14 atoms, 12 k-points, spin-polarised, light settings): 12 s on 4 vCPUs (AMD EPYC).", "Together these used 19 vCPU-minutes."]}}